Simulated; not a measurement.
{"material": "amorphous Zr₄₈Si₂₆Hf₁₇La₉ oxide", "nominal_atomic_percent": {"Hf": 5.75, "La": 3.05, "O": 66.16, "Si": 8.8, "Zr": 16.24}, "how_its_cells_were_made": "The learned potential PET-MAD-S 1.6 cooled 6 melts of about 100 atoms (starting temperature 3900 to 4300 K) at 86 to 95 K/ps, with its pressure corrected to DFT's, to 45% of their starting temperature, and then to 300 K in a few ps. VASP, in r²SCAN+rVV10 without spin, then relaxed each glass's atoms and volume at 0 K. Springs kept the hot anions from pairing. So fast a quench leaves more disorder than a real glass has, and the composition may really crystallise or unmix.", "cell": "Number 1 of 6. One cell's values scatter about the glass's.", "atoms_in_the_cell": {"Hf": 6, "La": 2, "O": 65, "Si": 9, "Zr": 16}, "structure": {"method": "A learned potential's quench, last relaxed in r²SCAN+rVV10 by our DFT code.", "cubic_cell_side_angstrom": 10.822, "positions_angstrom": {"Hf": [[7.82, 5.35, 5.04], [10.69, 3.95, 5.08], [3.94, 6.22, 3.82], [8.43, 2.27, 10.55], [1.3, 0.82, 9.07], [5.94, 10.42, 6.64]], "La": [[5.89, 4.35, 1.12], [8.67, 9.95, 8.98]], "O": [[1.28, 5.09, 6.08], [4.88, 0.22, 2.45], [7.31, 1.57, 3.55], [7.59, 7.53, 5.13], [2.51, 4.85, 8.45], [4.94, 2.23, 4.12], [8.74, 3.14, 8.62], [2.65, 9.35, 2.28], [10.7, 0.74, 7.37], [2.04, 7.11, 7.26], [1.36, 0.53, 0.36], [0.21, 10.04, 3.7], [6.26, 5.85, 9.85], [4.23, 9.45, 6.09], [7.86, 0.45, 6.89], [1.71, 9.71, 9.12], [6.85, 8.79, 7.44], [4.04, 8.32, 8.7], [2.91, 7.85, 4.48], [6.23, 8.71, 10.06], [5.31, 7.92, 3.43], [0.24, 3.79, 2.93], [6.74, 3.27, 10.02], [5.57, 1.58, 6.53], [2.42, 1.96, 2.24], [0.96, 2.22, 4.95], [7.07, 3.72, 6.15], [1.99, 6.3, 2.65], [8.42, 9.56, 3.0], [9.68, 2.75, 6.42], [9.79, 0.92, 2.08], [10.54, 8.52, 10.0], [5.1, 10.73, 8.55], [5.09, 3.77, 7.85], [0.29, 8.37, 1.6], [10.76, 7.13, 4.52], [8.85, 3.82, 4.16], [2.66, 0.25, 4.58], [10.65, 6.11, 8.81], [8.17, 3.6, 1.36], [5.83, 5.25, 4.28], [3.93, 5.64, 6.13], [3.4, 4.26, 4.03], [2.38, 7.17, 0.12], [3.05, 1.76, 9.66], [9.97, 1.2, 9.47], [5.92, 10.49, 4.57], [0.63, 2.94, 8.45], [2.1, 4.61, 0.49], [9.24, 8.04, 7.17], [10.12, 5.96, 0.43], [3.28, 2.84, 6.24], [4.19, 5.88, 1.72], [6.97, 7.16, 1.19], [7.67, 0.52, 10.45], [9.57, 5.45, 6.05], [0.92, 9.14, 6.26], [3.93, 9.95, 10.79], [10.53, 3.25, 0.25], [8.36, 6.12, 3.12], [4.85, 2.44, 0.93], [2.47, 0.52, 7.33], [8.36, 7.35, 9.74], [9.5, 0.65, 4.73], [7.25, 6.11, 7.14]], "Si": [[7.72, 7.63, 6.77], [4.83, 9.41, 9.56], [10.02, 2.21, 7.98], [6.87, 7.24, 10.41], [2.64, 5.98, 1.18], [9.56, 10.67, 3.3], [5.83, 0.98, 3.55], [9.96, 7.03, 10.01], [2.56, 5.57, 7.01]], "Zr": [[2.72, 9.07, 7.39], [3.98, 9.54, 3.91], [0.93, 4.59, 9.68], [4.04, 1.88, 7.86], [0.51, 2.06, 1.61], [0.06, 7.05, 6.46], [8.0, 1.89, 5.49], [1.13, 8.16, 3.33], [9.53, 4.8, 2.05], [2.83, 2.33, 4.2], [0.75, 0.2, 5.54], [6.88, 4.38, 8.38], [1.65, 9.02, 0.33], [7.29, 7.91, 3.06], [3.64, 1.01, 0.84], [4.98, 3.84, 5.66]]}}, "density": {"method": "The volume that VASP's r²SCAN+rVV10 gave after the learned potential's quench.", "known_error": "It was 4% from the measured density (root mean square) in 45 oxide glasses and dense films.", "g_per_cm3": 5.37}, "thermal_conductivity": {"method": "Calculated by the harmonic theory of Allen and Feldman, in r²SCAN+rVV10 without spin, by our plane-wave PAW DFT code. That relaxed the cell's atoms again at its volume, to 0.003 eV/Å, and found its force constants by perturbation theory, at 500 eV and Γ. They were interpolated to 4×4×4 wavevectors, with the long-ranged forces of the Born charges. A mode's diffusivity sums its couplings to the others by the heat flux, and we gave that sum's delta function a Gaussian's standard deviation of 1.2 meV, which is four spacings of the lower half of the modes. The modes have Bose–Einstein statistics, and the structure is frozen at every temperature. Anharmonicity, the long free paths of sound waves, any electrons' heat and a film's interfaces are left out.", "known_error": "It usually reads low, and it failed its check on films. For about 55 bulk oxide glasses at room temperature, it gave a median 0.8 of the measured value, and 0.65 to 1.1 for eight in ten. About a quarter of those were measured as diffusivities, which we multiplied by our own heat capacities. For 19 oxide and nitride films the median was 0.8 too, but that range was 0.5 to 1.6, and it predicted the changes between one laboratory's films no better than assuming none. In–Zn and In–Ga–Zn oxides read 0.45 to 0.75, and no oxide of Hf or Zr could be checked. Other temperatures are nearly unchecked, and the cold values can be much lower still, as Si₃N₄'s was at 100 K.", "at_300_k_w_per_m_k": 0.769, "along_x_y_and_z_at_300_k_w_per_m_k": [0.769, 0.769, 0.768], "by_temperature_w_per_m_k": {"100 K": 0.377, "150 K": 0.527, "200 K": 0.635, "250 K": 0.712, "300 K": 0.769, "400 K": 0.841, "500 K": 0.883, "600 K": 0.909}}, "dielectric_response": {"method": "Perturbation theory in r²SCAN+rVV10 by our DFT code, on a shifted 2×2×2 mesh, with the ions' part from the harmonic modes at Γ. One soft mode can dominate that part in a cell.", "known_error": "These weren't themselves checked against measurements. In 356 oxide cells both constants were a median 2% above those of a method in VASP, whose static constant erred by about 25% against measured oxides. That one was 1.6 to 1.8 times too high for five of nine films with much La or Zr, and only 0.4 to 0.6 of the four highest measured constants, those of Nb₂O₅, SrTa₂O₆, LaLuO₃ and a bismuth borate.", "electronic_dielectric_constant": 3.85, "static_dielectric_constant": 15.7, "mean_born_charges_e": {"Hf": 4.69, "La": 4.32, "O": -2.28, "Si": 3.63, "Zr": 4.93}}, "run_times": ["r²SCAN+rVV10 relaxation, perturbation theory with a field and Allen–Feldman sums in our DFT code (98 atoms): 535 s on 16 vCPUs (AMD EPYC)."]}